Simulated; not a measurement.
{"title": "Diffusion of Rh through TiB₂, by Ti vacancies", "series": ["Guests in TiB₂, on the Ti site", "Rh in conducting borides, oxides and phosphides, on a metal's site"], "method": "Plane-wave PAW DFT in our DFT code, in a neutral periodic cell of the ideal crystal, of fixed size, at 0 K, with no zero-point energy or spin–orbit coupling. The learned potential PET-OMat-S 1.0 proposed starting structures, and gives none of the values. r²SCAN relaxed them with quicker settings: a 2×2×2 k-mesh, a smearing of 0.2 eV, coarser grids, larger cores for a host's late metals, and plane waves that fade out around 390 eV. r²SCAN's energies are single points at those structures, on a 6×6×5 mesh (interpolated from a coarser one) with that cutoff at 450 eV and a search for lower electronic and magnetic states, and are extrapolated from a smearing of 0.1 eV to none. PBEsol, RPBE and optB86b-vdW gave single points on the coarse mesh, with spin only where r²SCAN has moments and with those structures stretched to each one's own lattice, and take r²SCAN's correction for the mesh.", "search": "The potential found 12 forms and tried 88 paths between them. r²SCAN then made 21 relaxations, screened the saddles that could matter by single points, and made 11 climbing-image elastic bands, from bent starts. No saddle's vibrations were calculated. The search allows one vacancy, within 5.5 Å of the guest, and at most one host atom on a wrong site, so it leaves out clusters of vacancies. This is diffusion through the perfect lattice, while in a real film grain boundaries are often much faster.", "definitions": "The migration barrier is the highest saddle of the lowest path found on which the guest can travel without end, over the defect's lowest form. The pair has to travel as a whole, so the vacancy must also get round the guest, or leave it and come back. A binding energy is positive where the two attract. The activation energies are the highest saddle over the lone guest on its site, with and without the cost of making the vacancy, and hold at low temperature while few guests are paired. But where a vacancy costs less than the binding energy, most guests on these sites are paired in equilibrium, so the one with equilibrium vacancies counts from the pair, and equals the migration barrier. Clusters aren't allowed for. A guest that prefers another sort of site has to pay that difference too. A removed host atom goes to a reservoir at either of two limits. Each is where the host meets that pure element (hexagonal close-packed Ti; α-rhombohedral B) or, if that comes first, where the other element's vacancies cost nothing. Each method has its own limits, which are named as in r²SCAN. These are outer bounds, which ignore antisites, the host's other compounds and any that the guest would form. A relaxation volume is by how much the defect would swell the crystal at a fixed shape (which the bulk modulus also assumes), and directions are on the conventional cell's three axes.", "known_errors": "Against measurements, the main method's activation energies with equilibrium vacancies, taken at a pure element's chemical potential or midway between the two and not at these records' narrower limits, were 51% off on average (2.25 eV, and at worst 101% too high, for Mo in MoSi₂) for 10 cases in TiC, ZrC, NbC, NiAl, MoSi₂, TiSi₂, CoSi₂ and TiN, and 9 were too high. That misses our mark for the values. The other functionals erred alike. The cell's size and the search's limits explain a part. The rest, which wasn't tested, is probably that real samples are off stoichiometry, and diffuse by clusters of defects or along boundaries. So diffusion in a real film may be many decades faster. The barrier wasn't checked apart from the other terms. In tests, a final mesh 1.6 times as dense moved 9 barriers by 0.01 eV on average (0.4% of their size, and 0.03 eV at most), and 21 vacancies' formation energies by 0.03 eV on average (1.4% of their size, and 0.13 eV at most). Cells of twice the size moved 14 barriers by 0.09 eV on average (3.0% of their size, and 0.39 eV at most), and 12 vacancies' formation energies by 0.07 eV on average (2.3% of their size, and 0.29 eV at most). VASP in our DFT code's place moved 7 barriers by 0.01 eV on average (0.3% of their size, and 0.02 eV at most), and 4 vacancies' formation energies by 0.01 eV on average (0.3% of their size, and 0.02 eV at most). The search can miss a lower path or form. Of 53 routes that a test searched again, twice as hard and with other potentials, 4 ended with a saddle or a resting form over 0.1 eV lower, and 2 with one that much higher, by up to 23% of the barrier. Binding energies are less sure in proportion. The denser mesh moved 7 of them by 0.03 eV on average (9% of their size, and 0.06 eV at most), and the larger cells moved 10 by 0.04 eV (10%, and 0.14 eV at most).", "host": {"name": "TiB₂", "structure": "AlB₂ type", "space_group": "P6/mmm (191)", "r²SCAN lattice constants, Å": [3.025, 3.025, 3.222], "r²SCAN bulk modulus, GPa": 263, "supercell": "192 sites, at least 12.1 Å from their images", "formation energy, eV per atom": {"r²SCAN": -1.12, "PBEsol": -1.13, "RPBE": -1.04, "optB86b-vdW": -1.1}, "r²SCAN mean Bader charges, e": {"Ti": 1.54, "B": -0.77}, "r²SCAN chemical potentials, in eV from the pure elements'": {"Ti-rich": {"Ti": 0.0, "B": -1.68}, "B-rich": {"Ti": -3.36, "B": 0.0}}}, "values": {"migration barrier, eV": {"r²SCAN": 5.41, "PBEsol": 5.61, "RPBE": 5.2, "optB86b-vdW": 5.4}, "vacancy's formation energy, eV": {"against pure Ti": {"r²SCAN": 5.19, "PBEsol": 5.6, "RPBE": 4.92, "optB86b-vdW": 5.27}, "Ti-rich": {"r²SCAN": 5.19, "PBEsol": 5.6, "RPBE": 4.92, "optB86b-vdW": 5.27}, "B-rich": {"r²SCAN": 1.82, "PBEsol": 2.21, "RPBE": 1.81, "optB86b-vdW": 1.98}}, "activation energy with equilibrium vacancies, eV": {"Ti-rich": {"r²SCAN": 9.99, "PBEsol": 10.54, "RPBE": 9.51, "optB86b-vdW": 10.04}, "B-rich": {"r²SCAN": 6.62, "PBEsol": 7.15, "RPBE": 6.4, "optB86b-vdW": 6.75}}, "binding energy of the lowest pair, eV": {"r²SCAN": 0.61, "PBEsol": 0.67, "RPBE": 0.61, "optB86b-vdW": 0.63}, "activation energy at a fixed concentration of vacancies, eV": {"r²SCAN": 4.8, "PBEsol": 4.94, "RPBE": 4.59, "optB86b-vdW": 4.77}, "r²SCAN binding energy of a pair 5.24 Å apart, partly with the quicker settings, eV": -0.03, "the path's highest hop that moves the guest": {"in which": "the guest moves 2.84 Å", "its top over the lowest pair, eV": {"r²SCAN": 3.68, "PBEsol": 3.99, "RPBE": 3.55, "optB86b-vdW": 3.75}}, "directions": "That barrier is for travel within the (0 0 1) plane or any equivalent. A vacancy that goes further than 5.5 Å from the guest wasn't tried, and might open more directions at that barrier.", "migration barrier in all three dimensions (an upper bound), eV": {"r²SCAN": 8.89, "PBEsol": 8.98, "RPBE": 8.44, "optB86b-vdW": 8.77}, "agreement": "r²SCAN, PBEsol, RPBE and optB86b-vdW put the migration barrier from 5.20 to 5.61 eV, a spread of 8% of r²SCAN's value."}, "rates": {"about": "Each is log₁₀ of a rate in s⁻¹, as ν exp(−E/kT) with that functional's energy. ν is 7.7 THz, the frequency in a sine-shaped well of the limiting hop's r²SCAN height, length and mass. That leaves out the entropy and the number of equivalent hops, which can add two or more decades, and an error of 0.1 eV is 0.75 decades at 400 °C.", "one pair's passages over the highest saddle": {"100 °C": {"r²SCAN": -60.2, "PBEsol": -62.9, "RPBE": -57.3, "optB86b-vdW": -60.1}, "400 °C": {"r²SCAN": -27.6, "PBEsol": -29.1, "RPBE": -26.0, "optB86b-vdW": -27.6}, "800 °C": {"r²SCAN": -12.5, "PBEsol": -13.4, "RPBE": -11.5, "optB86b-vdW": -12.5}}}, "the lowest form, in r²SCAN": {"form": "The guest is on a site of Ti, 0.09 Å from its centre. Empty site: Ti (2.9 Å from the guest).", "guest's nearest atoms' distances, Å": {"B": [2.33, 2.34, 2.34, 2.34, 2.4, 2.4, 2.4, 2.4, 2.46, 2.46, 2.46, 2.46], "Ti": [2.99, 2.99]}, "guest's Bader charge, e": 0.13, "guest's Bader volume, Å³": 13.7, "guest's moment, μB": 0.0, "relaxation volume, Å³": -1.4, "atoms around the guest (x y z from it, Å)": "B 1.43 -0.87 -1.62; B 1.43 -0.87 1.62; B 1.43 0.87 -1.62; B 1.43 0.87 1.63; B -0.08 -1.74 -1.64; B -0.08 -1.75 1.65; B -0.08 1.75 1.65; B -0.08 1.75 -1.65; B -1.61 -0.87 -1.64; B -1.61 0.88 -1.64; B -1.61 -0.87 1.64; B -1.61 0.88 1.64; Ti 1.43 -2.62 0.00; Ti 1.43 2.63 0.00; Ti -1.61 2.62 0.00; Ti -1.61 -2.62 0.00; Ti -3.11 0.00 0.00; Ti -0.09 0.00 -3.24; Ti -0.09 0.00 3.24"}, "the highest saddle, in r²SCAN": {"on a hop in which": "an atom of Ti moves 3.02 Å", "that atom's nearest atoms' distances, Å": {"B": [2.05, 2.05, 2.15, 2.15, 2.62, 2.62, 2.63, 2.63], "Rh": [2.61]}, "guest's nearest atoms' distances, Å": {"B": [2.25, 2.26, 2.32, 2.32, 2.32, 2.32, 2.47, 2.47, 2.48, 2.48, 2.81, 2.83], "Ti": [2.61, 2.82, 2.82]}, "guest's Bader charge, e": -0.09, "guest's Bader volume, Å³": 13.6, "guest's moment, μB": 0.0, "relaxation volume, Å³": 5.1, "atoms around the guest (x y z from it, Å)": "B -1.32 0.76 -1.66; B -1.31 0.76 1.67; B -1.28 -1.00 -1.65; B 0.22 1.61 -1.65; B -1.28 -1.00 1.66; B 0.22 1.61 1.66; B 1.74 0.69 -1.62; B 0.27 -1.85 -1.62; B 0.28 -1.85 1.63; B 1.74 0.69 1.63; Ti 2.26 -1.31 0.01; B 1.75 -1.01 -1.95; Ti -2.82 -0.12 0.01; Ti -1.30 2.50 0.01; B 1.75 -1.01 1.97; Ti -1.26 -2.75 0.01; Ti 1.75 2.47 0.01; Ti 0.20 -0.12 -3.28; Ti 0.20 -0.12 3.29"}, "path": {"about": "Energies here are r²SCAN's with the quicker settings, over form A, which is the lowest with the final ones. These hops can be repeated without end, and each round advances the guest by 1.51 Å along [0 1 0] on average.", "forms": {"A": {"energy, eV": 0.0, "form": "The guest is on a site of Ti, 0.09 Å from its centre. Empty site: Ti (2.9 Å from the guest)."}}, "hops": [{"from": "A", "to": "A", "in which": "an atom of Ti moves 3.02 Å", "top, eV": 5.39}, {"from": "A", "to": "A", "in which": "the guest moves 2.84 Å", "top, eV": 3.64}]}, "run_times": ["r²SCAN relaxation of the perfect supercell, in our DFT code (192 atoms): 76 s on 16 vCPUs (AMD EPYC).", "r²SCAN single points at the full cutoff, on the fine mesh with a search for lower electronic states, and on the coarse mesh, in our DFT code, 2 runs (191 to 192 atoms): 681 to 765 s each on 16 vCPUs (AMD EPYC).", "single points in PBEsol, RPBE, optB86b-vdW, in our DFT code, 2 runs (191 to 192 atoms): 126 to 139 s each on 8 vCPUs (AMD EPYC).", "relaxations of a reference crystal or molecule in each functional, in our DFT code, 8 runs (1 to 36 atoms): 6 to 37 s each on 8 vCPUs (AMD EPYC).", "a search for forms and paths with the learned potential PET-OMat-S 1.0, which only proposes structures (191 atoms): 1,156 s on 8 vCPUs (Intel Xeon).", "a stretch of the search for the lowest path, which is many r²SCAN relaxations and elastic bands, in our DFT code (191 atoms): 721 s on one H100.", "r²SCAN single points at the full cutoff, on the fine mesh with a search for lower electronic states, and on the coarse mesh, in our DFT code, 5 runs (191 to 192 atoms): 27 to 42 s each on one H100.", "single points in PBEsol, RPBE, optB86b-vdW, in our DFT code, 2 runs (191 to 192 atoms): 11 to 41 s each on one H100.", "a search for single sites' forms with the learned potential PET-OMat-S 1.0, which only proposes structures, 2 runs (191 to 192 atoms): 78 to 612 s each on 4 vCPUs (AMD EPYC, Intel Xeon).", "r²SCAN relaxations of one site, in our DFT code, 2 runs (191 to 192 atoms): 74 to 360 s each on 8 vCPUs (AMD EPYC, AMD EPYC 9755)."]}